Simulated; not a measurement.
{"formula": "Ca2PdSb2", "space_group": "C2/m", "property": "optical response and colour of a metal", "method": {"name": "r²SCAN+rVV10", "program": "dft", "known_error": "In our tests on 21 metals, its reflectance near 633 nm missed the measured one by 4 percentage points in the median, but by 19 to 28 in copper, TiN and AuAl₂, and in an earlier test by 38 in VN."}, "notes": ["The spectrum is that of independent particles, without local fields or spin–orbit coupling. The free electrons' damping isn't calculated, but taken as 0.1 eV. The transitions between bands are smeared by 0.1 eV, and their lifetimes, which would smooth peaks and dips, are left out.", "A reflectance is a flat surface's at normal incidence, and the colour is that of its mirror reflection in daylight. They and ε are means over polarisations. The film is free-standing and has that mean ε, and the sunlight is AM1.5G. The sphere is far smaller than the wavelength, and a value for a range is a mean over photon energy. The dip is the lowest clear local minimum from 390 to 750 nm, and its place is only rough.", "The lowest plasmon is taken as the first energy at which ε₁ rises through zero with an ε₂ under 2, or under 5 if that zero is sharp. The strongest peak of energy loss can lie far higher. Over 8 eV ε₁ often grazes zero, so the plasmon can be many eV wide, and another zero could have counted. Its energy hasn't been tested against measurement."], "values": {"unscreened_plasma_energy_of_free_electrons_eV": 2.98, "least_unscreened_plasma_energy_over_polarisations_eV": 2.01, "polarisation_of_plasmon_and_onset": "in the direction in which the crystal conducts best", "lowest_plasmon_eV": 13.13, "interband_onset_eV": null, "reflectance_percent": {"450 nm": 43, "550 nm": 38, "633 nm": 39, "650 nm": 39}, "permittivity_at_633_nm": {"ε1": 6.0, "ε2": 12}, "dip_in_reflectance": {"wavelength_nm": 740, "reflectance_percent": 38}, "interband_ε2": {"0.5 eV": 34, "0.75 eV": 15, "1 eV": 12, "1.25 eV": 10, "1.5 eV": 11, "2 eV": 12, "3 eV": 11, "5 eV": 6.9}, "colour_CIELAB": {"L*": 69, "a*": 2, "b*": -4, "C*": 4}, "sunlight_absorbed_by_an_opaque_piece_percent": 56, "daylight_through_a_10_nm_film_percent": 38, "width_of_hyperbolic_range_eV": 0.0, "absorption_of_a_small_sphere_in_water_um2_per_um3": {"400 to 700 nm": 15, "700 to 1350 nm": 8.2}, "mean_interband_ε2_from_800_to_2500_nm": 14}, "structure": {"cell": {"a": 11.148, "b": 4.583, "c": 11.316, "beta": 118.38}, "sites": [["Ca", "4i", 0.0056, 0, 0.3366], ["Ca", "4i", 0.1756, 0, 0.1125], ["Pd", "4i", 0.2849, 0, 0.6483], ["Sb", "4i", 0.3489, 0, 0.4342], ["Sb", "4i", 0.4695, 0, 0.1287]], "relaxed_in": "r²SCAN+rVV10", "starting_structure": "a calculated one from the Alexandria database"}, "ground_state": {"method": "r²SCAN+rVV10", "program": "dft", "energy_above_hull_meV_per_atom": 54, "magnetic_order": "none"}, "notes_on_the_results": {"notes": ["The free electrons' plasma energy is 2.98 eV (4.0 at 13° from c, 2.6 along b and 2.0 at 42° from a). The plasmon is given for light polarised in the direction in which the crystal conducts best. That polarisation's ε₁ first rises through zero at 1.72 eV, but with an ε₂ of 9.6 that is too damped to count as a plasmon. The lowest zero that is sharp, or has little loss, is the plasmon at 13.13 eV.", "For light polarised in the direction in which the crystal conducts best, the ε₂ of the transitions between bands is already over 1 at 0.3 eV, the lowest energy that is looked at, so no onset is given. A clear window, in which it stays under 1 just above the plasmon, is looked for only where the plasmon lies under 5 eV.", "At 633 nm, by axis, ε is 2.1 + 10i at 17° from c, 7.6 + 6.3i along b and 8.3 + 19i at 45° from a. Depending on the polarisation, the reflectance runs from 30 to 49%, a contrast of 19 points.", "The absorption of a small sphere of it in water has no strong, clear peak between 0.5 and 5 eV, but rises to 65 μm² per μm³ by 5 eV. The sphere's plasmon needs ε₁ near −3.5 and a small ε₂.", "From 0.38 eV to 1.72 eV, ε₁ is negative for one polarisation and positive for another, and that is the widest of several such stretches. But to count as hyperbolic it has to be larger in size than ε₂ in both, and no such range is 0.05 eV wide. Within that stretch it comes nearest at 0.59 eV, where ε is −56 + 47i at 11° from c and 14 + 17i at 39° from a."]}, "run_times": {"this_property": ["r²SCAN+rVV10 single point with independent-particle optics (10 atoms, 288 k-points, 144-point k-mesh for the optics, 170 bands, k·p interpolation between the k-points): 51 s on 16 vCPUs (AMD EPYC)."]}}